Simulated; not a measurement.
{"film": "amorphous In–Ga–Zn oxide (In:Ga:Zn = 3:1:2)", "defect": "an oxygen vacancy", "method": "Plane-wave PAW DFT in VASP 6.6.1, with the potentials In_d, Ga_d_GW, Zn, O and H, at 450 eV, in a periodic amorphous cell of about 72 metal atoms, made self-consistent at the one k-point (¼, ¼, ¼). Each run begins with a rough one in PBEsol, which in a charged cell gives a BRMIX warning, as it starts from neutral atoms. Every run is a single point at a structure that r²SCAN relaxed in our DFT code, in a cell that a learned potential had quenched. A defect's structure is a minimum from a search about one site. It needn't be the lowest there, nor its charge the stable one. The cell has one defect for about 100 O, and a uniform background cancels any charge. Its O are matched to the perfect film's by the least movement, which also names any vacant site, and a distance from the defect is from the nearest of that site and its H. r²SCAN and LAK are meta-GGAs, and HSE06 is a screened hybrid. A quadrupole coupling, as NMR sees it, is C_Q = eQV_zz/h, where V_zz is the largest principal value in size of the electric field gradient at the nucleus, with the atoms at rest and no spin. η is that tensor's asymmetry, from 0 to 1, and near 1 the sign of C_Q means little. Q is 2.85783 for ²H, −25.58 for ¹⁷O, 772 for ¹¹⁵In, 107 for ⁷¹Ga and 122 for ⁶⁷Zn, in mb (Pyykkö, Mol. Phys. 116, 1328, 2018), the last good to 8%. The cores are frozen, so their polarisation is left out. The atoms described are any H, any hydroxyl's O, the nearest metal to any H on metal and, where electrons are trapped, the nearby metal or pair of metals whose spheres gain most s electrons in r²SCAN. Beside an H, those must also match the metals that hold the electrons in our DFT code. If that leaves no O or no metal, the most changed one is added, which is that within 4 Å whose 1s level the defect moves most, up or down. In, Ga and Zn count as bonded to O within 2.65, 2.35 and 2.5 Å, and to H within 2.45, 2.2 and 2.25, and H to O within 1.3.", "film's_making": "The film is modelled by 7 cubic, periodic and stoichiometric cells of 168 atoms, with no surface and no hydrogen of their own. A learned potential cooled each from a melt, at 10 K/ps from 1,900 to 700 K, at no pressure. 1 more of this film's cells was dropped for beginning to crystallise. r²SCAN relaxed the cells to zero pressure, though a cube keeps a shear stress of about 1 GPa, and aged them: it put a vacancy (neutral, and +2) or a proton at each O, or a hydride beside each metal atom, relaxed, undid that and relaxed again, and kept any form that was over 0.04 eV lower with no O–O or metal–metal bond. A wider search can still find lower ones. A sputtered or ALD film isn't made so, and its structure may differ.", "known_errors": "Against PySCF's r²SCAN with all electrons in 11 small molecules, the gradients at In, Ga and Zn were on average 10 to 12% too small with the usual potentials, and 2 to 4% with semicore ones, which free the next s and p shells. With either they were about 4% too small at O, and 3% too large at H. In four cells of amorphous InGaZnO₄, semicore potentials raised In's by 10%, Ga's by 9% and Zn's by 4%. No value here is corrected for that. In five defects' cells with the usual potentials, a cutoff of 600 eV or four k-points moved an element's in r²SCAN by under 1% on average. No larger cell was tried, and no second code has repeated a film.", "lab_check": "Against seven measured couplings of Zn, Ga and O in crystalline oxides and hydroxides, r²SCAN's median miss was 20%, which misses our bar of 15%, LAK's 20% and HSE06's 18%. r²SCAN's were 20 to 26% too small at three Ga, 43% at the one Zn, and up to 17% too large at three O. With semicore potentials, which we tried afterwards, its median miss was 18%. We found none at In or H, or in a film.", "series": "Quadrupole couplings: oxygen vacancies in amorphous In–Ga–Zn oxide (In:Ga:Zn = 3:1:2)", "cell": {"name": "cell 2, site 145", "atoms_with_no_defect": "In36 Ga12 Zn24 O96", "side_Å": 12.87, "film's_density_g/cm³": 6.19}, "charge": "+2", "metals_about_the_vacant_site_in_the_perfect_film": "In2Ga", "atoms_within_4_Å_of_the_defect_or_described_below,_by_their_numbers_in_this_cell,_xyz_in_Å": "the vacant site: 0.00 0.00 0.00; O 133: 0.20 1.51 0.94; Ga 46: -0.40 2.27 -0.68; In 2: 1.30 0.23 2.19; O 141: 2.90 -0.15 0.65; O 81: 1.21 -2.37 -1.67; O 149: 1.46 2.43 -1.36; Ga 45: -1.34 1.94 2.09; O 73: -2.10 2.35 0.42; O 101: -1.41 1.90 -2.21; O 146: -2.16 -1.59 -1.89; In 9: -0.80 -2.96 -1.23; O 99: -0.55 0.63 3.28; Zn 68: 1.39 -0.72 -3.06; Zn 57: 3.09 1.38 -0.78; In 13: 3.00 -1.63 -0.86; O 127: 1.37 -1.76 2.81; O 134: 2.95 0.00 -2.21; O 158: -0.83 -3.66 0.69; O 93: -0.34 -0.58 -3.84; Ga 43: -0.59 1.22 -3.69", "nuclei": [{"nucleus": "¹⁷O of atom 127", "is": "the most changed O within 4 Å", "neighbours_(and_how_many_O_each_metal_has)": "In at 2.09 Å (5 O), In at 2.16 Å (6 O), In at 2.19 Å (6 O)", "from_the_defect_Å": 3.59, "in_the_perfect_film": "In at 2.13 Å (6 O), In at 2.15 Å (6 O), In at 2.18 Å (5 O)", "moved_from_there_Å": 0.27, "in_the_perfect_film_in_r²SCAN": {"C_Q_MHz": 5.97, "η": 0.36}, "C_Q_MHz": {"r²SCAN": 5.48, "LAK": 5.03, "HSE06": 5.83}, "η": {"r²SCAN": 0.37, "LAK": 0.33, "HSE06": 0.39}}, {"nucleus": "¹¹⁵In of atom 9", "is": "the most changed metal within 4 Å", "neighbours": "O at 2.04, 2.05, 2.14 and 2.18 Å; nearest metal Ga at 3.06 Å", "from_the_defect_Å": 3.31, "in_the_perfect_film": "O at 2.04, 2.13, 2.17, 2.19 and 2.33 Å; nearest metal Zn at 3.21 Å", "moved_from_there_Å": 1.36, "in_the_perfect_film_in_r²SCAN": {"C_Q_MHz": -110, "η": 0.94}, "C_Q_MHz": {"r²SCAN": 348, "LAK": 341, "HSE06": 368}, "η": {"r²SCAN": 0.7, "LAK": 0.71, "HSE06": 0.71}}], "other_atoms_within_4_Å": {"columns": "the atom (and its neighbours), its distance from the defect in Å, C_Q in MHz in the perfect film in r²SCAN, the same here in r²SCAN, LAK and HSE06, and η here in r²SCAN", "rows": ["O 133 (InGa2, was InGa3) 1.79 1.69 4.14 3.72 4.40 0.84", "Ga 46 (5 O) 2.40 12.5 -14.5 -14.7 -15.2 0.80", "In 2 (5 O, was 6 O) 2.56 -143 173 168 183 0.90", "O 141 (In3Zn) 2.97 -2.75 -2.86 -2.63 -3.06 0.25", "O 81 (In3Zn) 3.14 4.10 -2.97 2.68 -3.22 0.93", "O 149 (InGa2Zn) 3.14 -3.20 -2.48 -2.36 -2.56 0.61", "Ga 45 (5 O) 3.15 -17.0 20.6 20.6 21.4 0.84", "O 73 (Ga2Zn2) 3.18 -3.34 -2.87 -2.73 -2.98 0.86", "O 101 (Ga2Zn) 3.24 5.50 5.76 5.38 5.93 0.13", "O 146 (In2Zn, was In2Zn2) 3.29 -3.25 3.81 3.54 3.99 0.66", "O 99 (In2GaZn) 3.39 2.11 -1.56 -1.49 -1.63 0.16", "Zn 68 (4 O, was 5 O) 3.44 25.9 -29.1 -29.5 -30.7 0.60", "Zn 57 (5 O) 3.47 22.2 21.8 22.2 -22.1 0.97", "In 13 (4 O, was 5 O) 3.52 -321 -291 -285 -312 0.89", "O 134 (InZn3) 3.69 3.26 3.13 2.96 3.21 0.20", "O 158 (In2Ga) 3.81 6.77 5.61 5.32 5.83 0.97", "O 93 (In2GaZn) 3.90 3.27 3.28 3.07 3.42 0.46", "Ga 43 (4 O) 3.93 21.4 16.6 16.7 17.3 0.50"]}, "run_times": ["r²SCAN ground state, with core levels and field gradients, in VASP, 2 runs (167 to 168 atoms): 549 to 572 s each on 16 vCPUs (AMD EPYC).", "LAK ground state, with core levels and field gradients, in VASP (167 atoms): 816 s on 16 vCPUs (Intel Xeon).", "HSE06 ground state, with core levels and field gradients, in VASP (167 atoms): 2,794 s on 16 vCPUs (AMD EPYC)."]}